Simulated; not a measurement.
{"fragment": "SiIOCH(CH2N(CH3)2)(CH3)", "formula": "SiC5H12NOI", "face": "NiSi(111)", "about": "Part of a network of reactions for the thermal atomic layer deposition of NiSi on itself. The slab was cut from the crystal at rev-vdW-DF2's lattice (a = 5.156, b = 3.364, c = 5.600 Å), and is 8.2 Å thick, with its lowest 57% of atoms held and Ni and Si outermost. In rev-vdW-DF2 it had the lowest surface energy, by only 1 to 3%, of 39 endings of 9 low-index faces that aren't polar, each in its smallest cell, at chemical potentials midway between those of the film's equilibria with its two neighbouring solids. In rev-vdW-DF2's tests of this slab with Cl, CO and an adatom, a finer k-mesh than the energies' moved an energy of adsorption by up to 0.01 eV (0.8%), a wider cell (where the site was the same) by 0.009 eV (0.7%), and more held layers by 0.03 eV (2.3%), where the percentages are of those energies' mean size.", "method": "Plane-wave PAW DFT. rev-vdW-DF2 made the structures and vibrations, from starts that learned potentials proposed, and r²SCAN+rVV10, optB88-vdW and RPBE are single points on those structures. optB88-vdW is close kin to rev-vdW-DF2, so their agreement shows little, and RPBE has no dispersion, so it binds large fragments too weakly. A star marks what is adsorbed. Each fragment is alone in its cell on a clean face, where a film that grows is crowded and rough. Energies are electronic, with no zero-point energy unless they say so. The slab is Ni42Si48, with its lowest 51 atoms held, in a cell of 1.16 nm² by 27.5 Å, with a dipole correction. Its k-mesh is 2×2 shifted for structures and 3×3 shifted for energies, which are extrapolated from a Gaussian smearing of 0.2 eV. Each energy had a search for lower electronic states. rev-vdW-DF2's also tested for a magnet, and the other methods have spin only where it found one. Free molecules and solids were relaxed in rev-vdW-DF2 too, in cells and meshes of their own, and each method has one cutoff for them and the slab. Atoms count as bonded within 1.22 times the sum of their covalent radii plus 0.1 Å, and hollows of different stacking aren't told apart. Wavenumbers are with the slab held still, so by the reduced mass the stretch of a bond to one of its atoms is too low, by up to about half where that atom is much the lighter.", "search": "The learned potential PET-MAD relaxed 112 starts, which were made by docking it at random sites. It then tried 96 changes to the lowest. Another learned potential relaxed 144 more starts. DFT relaxed 5 of the proposed structures.", "known_errors": ["Against 9 binding energies of H, O and small molecules on Ru, Rh and Ir, derived from measurements, the mean absolute error was 0.33 eV (29% of the mean size) in rev-vdW-DF2, 0.49 (43%) in r²SCAN+rVV10, 0.33 (29%) in optB88-vdW and 0.29 (25%) in RPBE. In rev-vdW-DF2, all of them were too strong. RPBE's error is mostly that of NH₃ and two alkanes, which it binds too weakly or not at all. In rev-vdW-DF2, 7 differences between them of over 0.2 eV (0.61 on average) were 25% off, and 100% had the right sign. So rev-vdW-DF2 missed our pass mark (0.2 eV and 25%, with differences under 50% off and 85% right in sign). Trends between faces are barely tested. No measured case had a halogen, a precursor or a large ligand, or was on Mo or a compound.", "A random 75 early fragments were searched again, about three times as hard and from another seed. In rev-vdW-DF2 that found a state over 0.1 eV lower (3% of a mean formation energy) in 6 of them, by at most 0.8 eV. The larger ones among them had had about 50 to 65 starts on PET-MAD, where later ones have 112."], "first_starts_that_became_something_else_on_PET-MAD": {"SiOCH(CH2N(CH3)2)(CH3)* + I*": 25, "cyclo[CH(CH3)CH2N(CH3)2SiIO]*": 3, "cyclo[CH(CH3)CH2N(CH3)2SiO]* + I*": 3, "dmap* + I* + Si*": 2, "others": 1}, "formation_energy_eV": {"reaction": "5 CH4(g) + NH3(g) + H2O(g) + SiH4(g) + HI(g) → SiIOCH(CH2N(CH3)2)(CH3)* + 9 H2(g)", "rev-vdW-DF2": 1.26, "r²SCAN+rVV10": 1.56, "optB88-vdW": 1.19, "RPBE": 4.46, "range": "3.27 eV, 154% of their mean size (0.37 eV without RPBE)", "signs": "agree"}, "in_rev-vdW-DF2": {"bonded": "N to 1 Si; Si to 1 Ni and 3 Si", "bonds_to_the_slab_Å": {"N10–Si(s)": [2.11], "Si20–Si(s)": [2.36, 2.6, 2.68], "Si20–Ni(s)": [2.37]}, "own_bonds_Å": {"C1–C5": 1.53, "C5–C7": 1.54, "C7–N10": 1.52, "N10–C11": 1.49, "N10–C15": 1.5, "C5–O19": 1.43, "O19–Si20": 1.69, "Si20–I21": 2.62}, "bader_charge_e": -0.17, "bader_charges_e": {"C1": 0.03, "C5": 0.5, "C7": 0.24, "N10": -1.08, "C11": 0.27, "C15": 0.26, "O19": -1.33, "Si20": 1.09, "I21": -0.46}, "work_function_eV": {"clean": 4.92, "with_it": 3.85}, "d_band_centre_of_the_bonded_atoms_when_clean_eV": -1.9, "largest_move_of_a_slab_atom_Å": 0.61, "wavenumbers_cm-1": "26 44 62 71 82 115 123 142 186 210 226 247 265 303 315 318 338 346 368 412 418 468 628 666 761 842 875 932 968 984 1038 1075 1084 1126 1144 1169 1209 1286 1321 1339 1353 1370 1383 1406 1422 1423 1429 1433 1442 1450 1465 2863 2887 2925 2937 2954 2965 3003 3008 3019 3031 3047 3058", "poses_and_their_eV_above_it_on_the_structures_mesh": [["N to 1 Si; Si to 1 Ni and 3 Si", 0.0], ["O to 1 Si; Si to 2 Ni and 3 Si", 0.03], ["N to 1 Si; O to 1 Si; Si to 2 Ni and 3 Si", 0.04], ["N to 1 Si; Si to 2 Si", 0.09], ["O to 1 Si; Si to 2 Ni and 3 Si", 0.12]], "structure_Å": "C1 0.00 0.00 4.56; H2 -0.89 -0.53 4.93; H3 0.76 -0.01 5.35; H4 -0.29 1.04 4.36; C5 0.50 -0.72 3.31; H6 0.56 -1.80 3.57; C7 1.93 -0.42 2.85; H8 2.26 -1.22 2.16; H9 2.57 -0.49 3.75; N10 2.28 0.88 2.15; C11 1.33 1.98 2.46; H12 1.66 2.88 1.91; H13 1.35 2.20 3.53; H14 0.32 1.71 2.14; C15 3.64 1.29 2.64; H16 3.58 1.47 3.73; H17 3.95 2.21 2.13; H18 4.36 0.49 2.43; O19 -0.48 -0.54 2.28; Si20 -0.88 -1.70 1.11; I21 -1.22 -3.79 2.66; Si(s) 2.56 0.64 0.07; Si(s) -2.03 -3.35 -0.66; Ni(s) -2.63 -1.01 -0.33; Si(s) -0.69 0.32 -0.53; Si(s) 1.00 -2.29 -0.20"}, "run_times": ["a search for a fragment's poses with the learned potential PET-MAD (111 atoms): 900 s on 16 vCPUs (AMD EPYC).", "relaxations with a learned potential, and not DFT (111 atoms): 25 s on one shared H100.", "rev-vdW-DF2 relaxation of a slab, 6 runs (90 to 111 atoms): 40 to 310 s each on 16 vCPUs (AMD EPYC).", "rev-vdW-DF2 single point on a slab, with a search for lower electronic states, 4 runs (90 to 111 atoms): 25 to 1,147 s each on 16 vCPUs (AMD EPYC).", "r²SCAN+rVV10 single point on a slab, with a search for lower electronic states, 2 runs (90 to 111 atoms): 171 to 177 s each on 16 vCPUs (AMD EPYC).", "optB88-vdW single point on a slab, with a search for lower electronic states, 2 runs (90 to 111 atoms): 38 to 111 s each on 16 vCPUs (AMD EPYC, Intel Xeon).", "RPBE single point on a slab, with a search for lower electronic states, 2 runs (90 to 111 atoms): 40 to 101 s each on 16 vCPUs (AMD EPYC, Intel Xeon).", "rev-vdW-DF2 force constants of an adsorbate by finite differences in the DFT code, 4 runs (111 atoms): 486 to 835 s each on 16 vCPUs (AMD EPYC, Intel Xeon)."]}